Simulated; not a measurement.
{"formula": "CaBi2Ta2O9", "space_group": "Cmc2_1", "property": "point defect", "of": {"defect": "N on O's site", "site": ["O", "8b", 0.0858, 0.4483, 0.1515]}, "method": {"name": "r²SCAN supercell at one k-point, searched from several starting structures in PBEsol, corrected for its size, and set against HSE06's band edges", "program": "VASP 6.6.1, with our DFT code for the band edges and the permittivity, our DFT code for the search for higher spins, and pydefect 0.10.1 for the correction", "known_error": "Twenty-four acceptors' levels were 0.26 eV from measured ones on average, and mostly too deep; formation energies were 0.5 eV off for Schottky and Frenkel pairs, nearly all in halides, and a like calculation of neutral oxygen vacancies was 0.8 eV off."}, "notes": ["N₂ and O₂ are taken as no richer than at 1000 K and 1 bar, and all else is at 0 K.", "The remaining notes are on the crystal's structure and ground state.", "With spin–orbit coupling a gap in r²SCAN is usually too narrow, so it needn't be nearer the real one than the gap without."], "caution": "Some of these results are doubtful; see the notes after them.", "structure": {"cell": {"a": 25.101, "b": 5.435, "c": 5.491}, "sites": [["Ca", "4a", 0, 0.2447, 0], ["Bi", "8b", 0.1989, 0.2213, 0.0418], ["Ta", "8b", 0.0815, 0.2525, 0.4659], ["O", "4a", 0, 0.3274, 0.4297], ["O", "8b", 0.0615, 0.0371, 0.7342], ["O", "8b", 0.0858, 0.4483, 0.1515], ["O", "8b", 0.1543, 0.1722, 0.4522], ["O", "8b", 0.251, 0.484, 0.2635]], "relaxed_in": "r²SCAN", "starting_structure": "a measured one from the Crystallography Open Database"}, "values": {"host_band_gap_eV": 4.25, "stable_charges": null, "transition_levels": [{"charges": "+3/+2", "above_valence_band_eV": null, "below_conduction_band_eV": null}, {"charges": "+2/+1", "above_valence_band_eV": null, "below_conduction_band_eV": null}, {"charges": "+1/-1", "above_valence_band_eV": null, "below_conduction_band_eV": null}], "formation_energy_with_fermi_level_at_valence_band_top_eV": {"+3": null, "+2": null, "+1": null, "0": 3.87, "-1": 5.23}, "formation_energy_with_fermi_level_in_mid_gap_eV": 3.1, "growth_for_these_energies": {"favours_the_defect": "most", "chemical_potentials_from_elements_at_0_K_eV": {"N": -1.03, "O": -2.29}, "in_equilibrium_with": ["elemental Bi", "N₂ gas at 1000 K and 1 bar", "solid CaTa₂O₆ from the Materials Project"]}, "unpaired_electrons": {"+3": null, "+2": null, "+1": 0, "-1": 0}, "capture_of_a_carrier": {"charge_before": 0, "captures": "electron", "zero_phonon_line_eV": 2.89, "relaxation_energy_eV": 1.1, "mean_phonon_energy_meV": 57, "huang_rhys_factor": null, "classical_barrier_to_nonradiative_capture_eV": null, "emission_peak_if_radiative_eV": 1.79, "emission_width_at_300_K_eV": 0.66}}, "ground_state": {"method": "r²SCAN", "program": "our DFT code", "energy_above_hull_meV_per_atom": 0, "magnetic_order": "none"}, "notes_on_the_results": {"notes": ["Charges from +3 to −1 were calculated, in a supercell of 112 atoms whose images lie 11.0 Å apart. There, at one mean-value k-point, away from Γ, VASP relaxed 20 defect structures with PBEsol, and then, with r²SCAN, the best at each charge that the defect held. A relaxation stops, often at its first step in the second functional, once it is predicted to gain under 4 meV more in the first or 8 meV in the second, and that gain is counted. One that runs out of steps may have up to 50 meV left. The size correction (after Kumagai and Oba) uses a static permittivity of 55 to 68 by axis. Of three sites it is on the one that is lowest at a charge of −1, by 0.06 and 0.37 eV in PBEsol. Its other charges were started only there, and on another site its levels may differ. Of the five sites that O has, only three were calculated.", "Aligned by the mean electrostatic potential, HSE06's valence-band top lies 0.54 eV below r²SCAN's, and its conduction-band bottom 0.28 eV above r²SCAN's, whose gap is 3.43 eV with the supercell's settings. These values leave out spin–orbit coupling, which narrows the ground state's gap by 0.15 eV. Unless it is said below, a deep level stays put while those edges move, so its depth changes by that edge's shift.", "At a charge of −1, it has 2 Ta at 1.90 to 1.95 Å, where O had 2 Ta at 1.92 to 2.03 Å. At a charge of +2, with one unpaired electron and 60% of the atoms' spin on one N, it has 1 O at 1.38 Å and 1 Ta at 2.10 Å, where O had 2 Ta at 1.92 to 2.03 Å (of which 1 Ta is now 2.19 Å away), and lies 0.5 Å off the site, and one O atom has moved 1.0 Å towards the defect's site. At a charge of +3, with two unpaired electrons and 78% of the atoms' spin on one N and one O, it has 1 O at 1.29 Å, where O had 2 Ta at 1.92 to 2.03 Å (of which 2 Ta are now 2.27 Å away), and lies 0.6 Å off the site, and one O atom has moved 1.0 Å towards the defect's site.", "Where a closed shell's last filled and first empty orbitals lay close in energy and were at least partly localised, our DFT code relaxed it in r²SCAN both without spin and as a triplet. For the charge of +3, where they lay 0.41 eV apart, the triplet was then relaxed in VASP too, and there it lies 0.24 eV lower than the closed shell, and so takes its place. No state with opposed spins and no net moment was sought.", "At a charge of 0 the defect can capture an electron from the conduction-band bottom, which frees 2.89 eV. The atoms then move, by 3.1 amu^½ Å in mass-weighted distance, and give 1.10 eV to phonons, so the emission peaks at 1.79 eV. Of that relaxation, 0.30 eV is the correction for the cell's size, mostly for the ions' polarisation beyond it. The motion and its forces are only those within the cell. By the forces that set off that motion, the phonons' mean energy is 57 meV. That makes the band 0.59 eV wide at half its height in the cold, and 0.66 eV at 300 K. The classical barrier to capture and the Huang–Rhys factor are too sensitive to the small forces that were left on the initial structure to be given. Any error in HSE06's gap passes into these energies. This capture is at the level (0/−1), 1.36 eV above the valence-band top and 2.89 eV below the conduction-band bottom. That isn't among the levels above, since the state at a charge of 0 misses being stable by 0.10 eV where it comes nearest. In that state, with one unpaired electron and 60% of the atoms' spin on one N, it has 2 Ta at 1.98 to 2.05 Å, where O had 2 Ta at 1.92 to 2.03 Å. Stiff modes rule the phonons' mean energy, so a Huang–Rhys factor made from it would be a lower bound. In our tests in GaN, this method's emission peaks were 0.15 to 0.9 eV too low.", "The closed shell at a charge of +1 came out unstable beside a stable open one, from whose structure it wasn't started. So a lower form or spin of it may have been missed, and its energy and levels aren't settled.", "These numbers aren't settled, and are only for information. With the Fermi level at the valence-band top, the formation energy came out at 2.51 eV at a charge of +1.", "Its structure at a charge of +1 isn't described here, and may differ by bonds that are broken or made. Each charge's spin was chosen at a k-point that splits degenerate levels, and in PBEsol unless another came close there or a triplet was run as above, so a higher one may be the true one. Only the nearest neighbours are listed, so longer bonds may be left out. In such a compound of Bi and Ta, HSE06's gap may be too wide as well as too narrow, and the levels' depths err with it. The edges' error also passes into the formation energies of charged states, and of those with a shallow or localised carrier.", "With two or more holes, this defect may have a lower structure than the search found, since the atoms around it can then bond or move in more ways than were tried. So the values that this is likeliest to change aren't given, and the others are for the structures that were found.", "The remaining notes are on the crystal's structure and ground state.", "Learned potentials relaxed some other structures of this formula and put them higher, and DFT didn't calculate them, so one may still be lower.", "Without spin–orbit coupling, a wide gap in r²SCAN of an oxide of Bi is typically within about 10% of the measured edge of absorption."]}, "run_times": {"this_property": ["Our DFT code, r²SCAN single point (28 atoms, 36 k-points): 22 s on 4 vCPUs (AMD EPYC).", "Our DFT code, HSE06 single point with band energies (28 atoms, 20 k-points, bands at 2 k-points): 2.3 min on 16 vCPUs (AMD EPYC).", "Our DFT code, r²SCAN single point with band energies (28 atoms, 72 k-points, bands at 4 k-points): 21 s on 16 vCPUs (AMD EPYC).", "Our DFT code, r²SCAN DFPT Γ-point phonons, permittivity and Born charges with their ground state (28 atoms, 36 k-points, further k-points of its own for the field's response): 5.5 min on 4 vCPUs (Intel Xeon 6975P-C).", "Our DFT code, r²SCAN DFPT Γ-point phonons with their ground state (28 atoms, 100 k-points): 2.7 min on 16 vCPUs (AMD EPYC).", "pydefect, finite-size charge corrections, 25 runs: 2 to 4 s each on 4 vCPUs, summing to 56 s.", "Our DFT code, r²SCAN relaxation of a supercell's atoms, to compare its spins (112 atoms, 1 k-point, 4 steps): 5.2 min on 4 vCPUs (Intel Xeon).", "Our DFT code, r²SCAN relaxation of a supercell's atoms, to compare its spins (112 atoms, 1 k-point, spin-polarised, 6 steps): 7.3 min on 16 vCPUs (Intel Xeon).", "Its runs, timed or not, include those on the perfect crystal, and any on an element, but not those behind its hull of competing phases."]}}